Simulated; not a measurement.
{"formula": "Ba3In2P4", "space_group": "C2/c", "property": "point defect", "of": {"defect": "interstitial H"}, "method": {"name": "DD-RSH-CAM supercell at one k-point, with the atoms held where r²SCAN+rVV10 left them after a search in PBEsol, and corrected for its size", "program": "VASP 6.6.1, with our DFT code for the band gap and the permittivities, and pydefect 0.10.1 for the correction", "known_error": "Hydrogen's levels were 0.13 eV from measured ones on average in eight semiconductors."}, "notes": ["Charges from +1 to −1 were calculated, in a supercell of 54 atoms whose images lie 10.9 Å apart. There, at one mean-value k-point, away from Γ, VASP relaxed twelve defect structures with PBEsol, and then, with r²SCAN+rVV10, the best at each charge that the defect held. A relaxation stops, often at its first step in the second functional, once it is predicted to gain under 4 meV more in the first or 8 meV in the second, and that gain is counted. One that runs out of steps may have up to 50 meV left. The size correction (after Kumagai and Oba) uses a static permittivity of 16 to 21 by axis.", "VASP then ran DD-RSH-CAM on four of the defect's structures and on the perfect cell, with the atoms held. Those are the states that were stable in r²SCAN or might become so, and the hybrid hasn't tested any other charge. The valence-band top is the perfect cell's highest level, moved by r²SCAN's step from its k-point to the true top, and the gap of 1.9 eV is DD-RSH-CAM's by our DFT code. DD-RSH-CAM's share of exact exchange falls from 100% at short range to 12% at long range, which is the inverse of the crystal's electronic permittivity, and is half way between at 0.4 Å.", "Only its likeliest places were calculated, so a lower one may have been missed. Only the nearest neighbours are listed, so longer bonds may be left out.", "The remaining notes are on the crystal's structure and ground state.", "The gap in r²SCAN+rVV10 is typically 20 to 30% too narrow, by our tests."], "caution": "The crystal's structure or ground state is in some doubt; see the notes after the results.", "structure": {"cell": {"a": 14.012, "b": 10.871, "c": 7.07, "beta": 90.14}, "sites": [["Ba", "4e", 0, 0.0989, 0.25], ["Ba", "8f", 0.1225, 0.3705, 0.5438], ["In", "8f", 0.2037, 0.1224, 0.9158], ["P", "8f", 0.1162, 0.3253, 0.027], ["P", "8f", 0.1581, 0.0854, 0.568]], "relaxed_in": "r²SCAN+rVV10", "starting_structure": "a calculated one from the Materials Project"}, "values": {"host_band_gap_eV": 1.92, "stable_charges": [1, -1], "transition_levels": [{"charges": "+1/-1", "above_valence_band_eV": 0.9, "below_conduction_band_eV": 1.02}]}, "ground_state": {"method": "r²SCAN+rVV10", "program": "our DFT code", "energy_above_hull_meV_per_atom": 0, "magnetic_order": "none"}, "notes_on_the_results": {"notes": ["As the Fermi level rises through the gap, the defect's charge goes from +1 to −1. (+1/−1) lies 0.90 eV above the valence-band top and 1.02 eV below the conduction-band bottom. It takes more than one electron at once (negative U), and there the charge 0 lies 0.69 eV higher.", "Counting from the valence-band top, the study from r²SCAN+rVV10's energies, in HSE06's gap of 1.8 eV, has (+1/−1) at 0.71 eV. That puts (+1/−1) 1.11 eV below HSE06's conduction-band bottom.", "At a charge of +1, it has 1 P at 1.44 Å. At a charge of −1, it has 4 Ba at 2.55 to 2.69 Å and 2 P at 3.07 Å.", "Not every starting structure settled in the search for a distortion that traps a hole at a charge of −1, so a lower state at a charge of 0 may have been missed. In r²SCAN+rVV10 the lowest state at a charge of −1 came from the proton's own structure, and lies 0.92 eV below the best from the other starting structures.", "The remaining notes are on the crystal's structure and ground state.", "Learned potentials relaxed some other structures of this formula and put them higher, and DFT didn't calculate them, so one may still be lower."]}, "run_times": {"this_property": ["Our DFT code, r²SCAN DFPT permittivity and Born charges with their ground state (18 atoms, 48 k-points, further k-points of its own for the field's response): 3.0 min on 16 vCPUs (AMD EPYC).", "Our DFT code, RPA@r²SCAN dielectric matrix at one q-point with its ground state (18 atoms, 2 k-points, 2,246 empty bands, 100 eV screening cutoff): 99 s on 16 vCPUs (AMD EPYC).", "Our DFT code, DD-RSH-CAM single point (18 atoms, 36 k-points): 2.7 min on 32 vCPUs (Intel Xeon).", "Our DFT code, DD-RSH-CAM's screened stand-in single point with band energies (18 atoms, 36 k-points, bands at 3 k-points): 4.1 min on 32 vCPUs (Intel Xeon).", "Our DFT code, r²SCAN single point (18 atoms, 24 k-points): 9 s on 4 vCPUs (AMD EPYC).", "Our DFT code, r²SCAN single point (18 atoms, 90 k-points): 9 s on 16 vCPUs (AMD EPYC).", "Our DFT code, r²SCAN single point with band energies, 3 runs (18 atoms, 24 k-points): from 9 s (bands at 15 k-points) to 17 s (bands at 58 k-points) on 16 vCPUs (AMD EPYC), summing to 36 s.", "Our DFT code, HSE06 single point with band energies (18 atoms, 30 k-points, bands at 3 k-points): 4.6 min on 32 vCPUs (AMD EPYC).", "Our DFT code, r²SCAN single point with band energies (18 atoms, 36 k-points, bands at 4 k-points): 23 s on 4 vCPUs (AMD EPYC).", "Our DFT code, r²SCAN DFPT Γ-point phonons, permittivity and Born charges with their ground state (18 atoms, 30 k-points, further k-points of its own for the field's response): 2.4 min on 16 vCPUs (AMD EPYC).", "pydefect, finite-size charge corrections, 19 runs: 2 to 4 s each on 4 vCPUs, summing to 44 s.", "Its runs, timed or not, include those on the perfect crystal, and the semilocal search for the defect's structures."]}}